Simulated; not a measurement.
{"formula": "K2FeF5", "space_group": "C2/m", "property": "infrared spectrum", "method": {"name": "r²SCAN+U (U = 2.5 eV on Fe), from the harmonic vibrations at Γ and the Born charges, with those charges from Berry phases, and with the electronic permittivity in HSE06", "program": "dft", "known_error": "In our tests of r²SCAN on 200 measured infrared and Raman lines of 41 crystals, half of the frequencies were within 1.6% and nine in ten within 7%, soft ones worst, but no intensity was compared with a measurement; none of those tests was on a magnet."}, "notes": ["In our tests HSE06's electronic permittivity was 5% below the measured one in MnO, and 7 to 25% below PBEsol+U's in four oxides.", "By symmetry, the optical modes are 13Ag + 8Bg, seen in Raman spectra alone; and 10Au + 14Bu, seen in infrared spectra alone.", "Only a few kinds of bond are examined in naming a mode's motion, so it may also stretch others.", "The lines are at their harmonic, transverse frequencies. Stability away from Γ wasn't calculated. Intensities are areas, averaged over directions and for a mole of the formula as it's written. A relative one has the largest as 100, and is null where symmetry forbids the line. Brackets give the direction of the field that is absorbed. Only the main shares of the kinetic energy are given.", "The remaining notes are on the crystal's structure and ground state.", "In our tests on five chlorides and bromides, the gap in r²SCAN with a U was up to 1.5 eV too narrow. We have tested no fluoride, whose gap may be several eV too narrow.", "r²SCAN+U can choose the wrong magnetic order, or give one to a crystal that really has none."], "caution": "Some of these results are doubtful; see the notes after them.", "values": {"infrared_active_lines": 24, "strongest_line_cm-1": 475, "its_intensity_km_per_mol": 388, "total_intensity_km_per_mol": 1876, "highest_polar_longitudinal_frequency_cm-1": 574, "lines": [{"frequency_cm-1": 60, "symmetry": "Au (∥ b)", "relative_intensity": 2, "raman_active": false, "kinetic_energy": "F 90%"}, {"frequency_cm-1": 69, "symmetry": "Ag", "relative_intensity": null, "raman_active": true, "kinetic_energy": "F 47%, K 35%, Fe 18%"}, {"frequency_cm-1": 83, "symmetry": "Au (∥ b)", "relative_intensity": 1, "raman_active": false, "kinetic_energy": "F 93%"}, {"frequency_cm-1": 89, "symmetry": "Bu (⊥ b)", "relative_intensity": 1, "raman_active": false, "kinetic_energy": "F 52%, K 48%"}, {"frequency_cm-1": 93, "symmetry": "Bg", "relative_intensity": null, "raman_active": true, "kinetic_energy": "K 83%"}, {"frequency_cm-1": 110, "symmetry": "Bu (⊥ b)", "relative_intensity": 2, "raman_active": false, "kinetic_energy": "K 58%, F 39%"}, {"frequency_cm-1": 112, "symmetry": "Ag", "relative_intensity": null, "raman_active": true, "kinetic_energy": "K 92%"}, {"frequency_cm-1": 118, "symmetry": "Bg", "relative_intensity": null, "raman_active": true, "kinetic_energy": "K 57%, F 43%"}, {"frequency_cm-1": 121, "symmetry": "Bu (⊥ b)", "relative_intensity": 20, "raman_active": false, "kinetic_energy": "K 59%, F 29%"}, {"frequency_cm-1": 124, "symmetry": "Ag", "relative_intensity": null, "raman_active": true, "kinetic_energy": "K 83%"}, {"frequency_cm-1": 128, "symmetry": "Au (∥ b)", "relative_intensity": 22, "raman_active": false, "kinetic_energy": "K 63%, F 34%"}, {"frequency_cm-1": 132, "symmetry": "Au (∥ b)", "relative_intensity": 16, "raman_active": false, "kinetic_energy": "K 78%, F 21%"}, {"frequency_cm-1": 134, "symmetry": "Bg", "relative_intensity": null, "raman_active": true, "kinetic_energy": "F 59%, K 37%"}, {"frequency_cm-1": 148, "symmetry": "Bu (⊥ b)", "relative_intensity": 8, "raman_active": false, "kinetic_energy": "K 76%, F 22%"}, {"frequency_cm-1": 149, "symmetry": "Bg", "relative_intensity": null, "raman_active": true, "kinetic_energy": "F 77%"}, {"frequency_cm-1": 150, "symmetry": "Ag", "relative_intensity": null, "raman_active": true, "kinetic_energy": "K 58%, F 38%"}, {"frequency_cm-1": 156, "symmetry": "Bg", "relative_intensity": null, "raman_active": true, "kinetic_energy": "F 90%"}, {"frequency_cm-1": 157, "symmetry": "Ag", "relative_intensity": null, "raman_active": true, "kinetic_energy": "K 64%, F 33%"}, {"frequency_cm-1": 160, "symmetry": "Bu (⊥ b)", "relative_intensity": 32, "raman_active": false, "kinetic_energy": "K 65%, F 27%"}, {"frequency_cm-1": 170, "symmetry": "Bu (⊥ b)", "relative_intensity": 7, "raman_active": false, "kinetic_energy": "F 85%"}, {"frequency_cm-1": 174, "symmetry": "Au (∥ b)", "relative_intensity": 0, "raman_active": false, "kinetic_energy": "F 92%"}, {"frequency_cm-1": 176, "symmetry": "Ag", "relative_intensity": null, "raman_active": true, "kinetic_energy": "K 48%, F 39%"}, {"frequency_cm-1": 188, "symmetry": "Au (∥ b)", "relative_intensity": 0, "raman_active": false, "kinetic_energy": "F 96%"}, {"frequency_cm-1": 207, "symmetry": "Ag", "relative_intensity": null, "raman_active": true, "kinetic_energy": "F 64%, Fe 27%"}, {"frequency_cm-1": 213, "symmetry": "Bg", "relative_intensity": null, "raman_active": true, "kinetic_energy": "F 99%"}, {"frequency_cm-1": 217, "symmetry": "Ag", "relative_intensity": null, "raman_active": true, "kinetic_energy": "F 83%"}, {"frequency_cm-1": 229, "symmetry": "Bu (⊥ b)", "relative_intensity": 13, "raman_active": false, "kinetic_energy": "F 83%"}, {"frequency_cm-1": 232, "symmetry": "Au (∥ b)", "relative_intensity": 36, "raman_active": false, "kinetic_energy": "F 60%, Fe 38%"}, {"frequency_cm-1": 249, "symmetry": "Bu (⊥ b)", "relative_intensity": 32, "raman_active": false, "kinetic_energy": "F 62%, Fe 32%"}, {"frequency_cm-1": 273, "symmetry": "Ag", "relative_intensity": null, "raman_active": true, "kinetic_energy": "F 87%"}, {"frequency_cm-1": 273, "symmetry": "Bg", "relative_intensity": null, "raman_active": true, "kinetic_energy": "F 57%, Fe 41%"}, {"frequency_cm-1": 277, "symmetry": "Au (∥ b)", "relative_intensity": 0, "raman_active": false, "kinetic_energy": "F 100%"}, {"frequency_cm-1": 279, "symmetry": "Bu (⊥ b)", "relative_intensity": 0, "raman_active": false, "kinetic_energy": "F 97%"}, {"frequency_cm-1": 299, "symmetry": "Ag", "relative_intensity": null, "raman_active": true, "kinetic_energy": "F 66%, Fe 31%"}, {"frequency_cm-1": 304, "symmetry": "Bu (⊥ b)", "relative_intensity": 5, "raman_active": false, "kinetic_energy": "F 81%, Fe 17%"}, {"frequency_cm-1": 377, "symmetry": "Bu (⊥ b)", "relative_intensity": 5, "raman_active": false, "kinetic_energy": "F 100%", "motion": "stretches Fe–F"}, {"frequency_cm-1": 402, "symmetry": "Au (∥ b)", "relative_intensity": 1, "raman_active": false, "kinetic_energy": "F 99%", "motion": "stretches Fe–F"}, {"frequency_cm-1": 435, "symmetry": "Ag", "relative_intensity": null, "raman_active": true, "kinetic_energy": "F 84%, Fe 15%", "motion": "stretches Fe–F"}, {"frequency_cm-1": 475, "symmetry": "Bu (⊥ b)", "relative_intensity": 100, "raman_active": false, "kinetic_energy": "F 67%, Fe 32%", "motion": "stretches Fe–F"}, {"frequency_cm-1": 479, "symmetry": "Bg", "relative_intensity": null, "raman_active": true, "kinetic_energy": "F 65%, Fe 35%", "motion": "stretches Fe–F"}, {"frequency_cm-1": 481, "symmetry": "Au (∥ b)", "relative_intensity": 93, "raman_active": false, "kinetic_energy": "F 73%, Fe 27%", "motion": "stretches Fe–F"}, {"frequency_cm-1": 484, "symmetry": "Ag", "relative_intensity": null, "raman_active": true, "kinetic_energy": "F 66%, Fe 34%", "motion": "stretches Fe–F"}, {"frequency_cm-1": 495, "symmetry": "Bu (⊥ b)", "relative_intensity": 83, "raman_active": false, "kinetic_energy": "F 73%, Fe 27%", "motion": "stretches Fe–F"}, {"frequency_cm-1": 545, "symmetry": "Ag", "relative_intensity": null, "raman_active": true, "kinetic_energy": "F 82%, Fe 18%", "motion": "stretches Fe–F"}, {"frequency_cm-1": 555, "symmetry": "Bu (⊥ b)", "relative_intensity": 0, "raman_active": false, "kinetic_energy": "F 100%", "motion": "stretches Fe–F"}]}, "structure": {"cell": {"a": 13.051, "b": 5.716, "c": 7.259, "beta": 118.4}, "sites": [["K", "4i", 0.0276, 0, 0.7542], ["K", "4i", 0.3329, 0, 0.7282], ["Fe", "4i", 0.313, 0, 0.2224], ["F", "4e", 0.25, 0.25, 0], ["F", "4i", 0.1576, 0, 0.1937], ["F", "4i", 0.4438, 0, 0.1708], ["F", "8j", 0.1357, 0.2579, 0.5748]], "relaxed_in": "r²SCAN+U (U = 2.5 eV on Fe)", "starting_structure": "a measured one from the Crystallography Open Database"}, "ground_state": {"method": "r²SCAN+U", "program": "dft", "energy_above_hull_meV_per_atom": 0, "magnetic_order": "antiferromagnetic"}, "notes_on_the_results": {"notes": ["The second strongest line, at 481 cm⁻¹, is 93% as strong as the strongest, so a small error could make them change places.", "The Born charges, as means over directions and each element's atoms, are 1.20 for K, 3.19 for Fe and −1.12 for F. A line's dipole needn't follow from the mean Born charges, since their principal values run from −2.16 to −0.68 for F."]}, "run_times": {"this_property": ["r²SCAN+U finite-difference Γ-point phonons with their ground state (16 atoms, 48 k-points, spin-polarised): 4.6 min on 16 vCPUs (AMD EPYC).", "r²SCAN+U single point with Berry-phase polarisation, 11 runs (16 atoms, 4×4×4 k-mesh, spin-polarised): 28 to 35 s each on 4 vCPUs (AMD EPYC), summing to 5.9 min.", "r²SCAN+U single point with Berry-phase polarisation, 19 runs (16 atoms, 4×4×4 k-mesh, spin-polarised): 13 to 21 s each on 16 vCPUs, summing to 5.0 min.", "HSE06 single point (16 atoms, 12 k-points, spin-polarised): 24 s on 16 vCPUs (AMD EPYC).", "HSE06 DFPT permittivity and Born charges with their ground state (16 atoms, 12 k-points, further k-points of its own for the field's response, spin-polarised): 3.5 min on 16 vCPUs (AMD EPYC).", "Together these used 4.0 vCPU-hours."]}}